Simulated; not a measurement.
{"formula": "TlUH2Br8", "space_group": "P-1", "property": "relaxed structure and formation energy", "method": {"name": "r²SCAN+rVV10", "program": "dft", "known_error": "On molecular and organic crystals with hydrogen in our tests, none with a Hubbard U, it put 14 formation energies 0.1 eV per atom below their measured enthalpies, and made volumes 5% too small, on average. Its competing phases and elements may have used any of our builds. Put on one zero, their energies agreed within 0.13 meV per atom in nine of ten, but about one magnetic run in fifty ended in another state."}, "notes": ["A learned potential took the relaxation's first steps, and DFT finished it. No distortion of lower symmetry was looked for, except any that an order of spins or orbitals brings, so the crystal may be unstable against one.", "The values with spin–orbit coupling rest on a further run, with no atom moved and the spins started along c. All the others leave it out. With Pa to Cm we haven't tested the coupling's effect on the formation energy against measurement, and it can differ much between functionals and between programs.", "The hull is built from a list of measured and predicted phases of these elements, in the same method. Most of those were relaxed by a learned potential and then loosely by DFT, which in a few left the potential's cell as it was.", "In our tests the cohesive energies of Th to Cm missed by up to 1 eV per atom.", "Without spin–orbit coupling, which lowers free atoms of Tl, Pb, Bi and Po, the cohesive energy is too high.", "A label such as Br1 counts that element's sites, in the structure's order.", "Through its 6 Br, Tl shares edges with 2 U. Through its 6 Br, U shares edges with 2 Tl.", "Our list of phases has no other structure of this formula, so none was compared.", "A partly filled 5f shell has several states in r²SCAN, and a calculation can end in one that is up to 0.1 eV per atom above the lowest, with another gap and another ranking of the magnetic orders.", "The moments on uranium are the spins alone, without the orbital moment, which opposes the spin and is usually as large or larger. The real moments on uranium, and their order, may be quite different, or they may vanish.", "Uranium has no stable isotope, so this crystal is radioactive.", "With spin–orbit coupling a gap in r²SCAN+rVV10 is usually too narrow, so it needn't be nearer the real one than the gap without.", "r²SCAN+rVV10 can choose the wrong magnetic order, or give one to a crystal that really has none."], "caution": "Some of these results are doubtful; see the notes after them.", "structure": {"cell": {"a": 6.834, "b": 7.781, "c": 7.657, "alpha": 72.38, "beta": 87.46, "gamma": 85.59}, "sites": [["Tl", "1a", 0, 0, 0], ["U", "1g", 0, 0.5, 0.5], ["H", "2i", 0.3182, 0.3063, 0.1357], ["Br", "2i", 0.1815, 0.167, 0.5864], ["Br", "2i", 0.1789, 0.5835, 0.1608], ["Br", "2i", 0.2949, 0.6221, 0.6312], ["Br", "2i", 0.4038, 0.1318, 0.1313]], "relaxed_in": "r²SCAN+rVV10", "before_relaxation": {"source": "a calculated one from the Alexandria database", "space_group": "P-1", "cell": {"a": 7.712, "b": 7.928, "c": 8.3, "alpha": 70.73, "beta": 87.79, "gamma": 84.72}, "sites": [["Tl", "1a", 0, 0, 0], ["U", "1g", 0, 0.5, 0.5], ["H", "2i", 0.2913, 0.2974, 0.1529], ["Br", "2i", 0.163, 0.1659, 0.6053], ["Br", "2i", 0.1714, 0.5751, 0.19], ["Br", "2i", 0.2567, 0.6202, 0.6254], ["Br", "2i", 0.368, 0.1271, 0.1406]]}}, "values": {"formation_energy_eV_per_atom": -0.958, "energy_above_hull_meV_per_atom": 10, "cohesive_energy_eV_per_atom": 3.03, "band_gap_eV": 1.52, "gap_is_direct": true, "least_direct_gap_eV": 1.52, "density_g_per_cm3": 4.65, "volume_Å3_per_atom": 32.23, "magnetic_order": "ferromagnetic", "kind_of_order_is_decided_in_this_method": false, "net_moment_μB_per_formula_unit": 1.0, "formation_energy_with_spin_orbit_eV_per_atom": -0.952, "band_gap_with_spin_orbit_eV": 1.3, "dimensions_of_bonding": 1, "is_polar": false, "nearest_neighbours_Å": {"H–Br": 1.45, "U–Br": 2.65, "Tl–Br": 3.26}, "neighbours": {"Tl": "6 Br (2 at 3.26, 2 at 3.27 and 2 at 3.31 Å) [TlBr₆ octahedron, angles 72 to 108°]", "U": "6 Br (2 at 2.65, 2 at 2.69 and 2 at 2.74 Å) [UBr₆ octahedron]", "H": "1 Br at 1.45 Å, facing 1 Br at 2.35 Å (Br–H···Br 177°)", "Br1": "1 U at 2.69 Å and 1 Tl at 3.27 Å", "Br2": "1 H at 2.35 Å (bonded to another atom), 1 U at 2.74 Å and 1 Tl at 3.26 Å", "Br3": "1 U at 2.65 Å", "Br4": "1 H at 1.45 Å and 1 Tl at 3.31 Å"}, "lowest_mixture_of_other_formulas": [{"formula": "TlUBr6", "space_group": "Cc", "share_of_atoms": 0.667, "formation_energy_eV_per_atom": -1.32, "structure_is_by_analogy": true}, {"formula": "HBr", "space_group": "Cmc2_1", "share_of_atoms": 0.333, "formation_energy_eV_per_atom": -0.264, "structure_is_from": "the Materials Project"}], "energy_above_that_mixture_meV_per_atom": 10}, "notes_on_the_results": {"notes": ["Another state ties with parallel spins, which are shown by convention.", "The lowest orders that were compared lie within 1 meV per magnetic atom of each other, so in this method the crystal would order only below about 10 K, if at all, unless other pairs of spins couple more strongly.", "The strongest bonds, judged by their lengths, form chains, and the shortest contact between those is H–Br at 2.35 Å. Between atoms other than H it is Br–Br at 3.44 Å.", "The formation energy is relative to hcp Tl, α-U, H₂ molecules and solid Br₂.", "The magnetic order is undecided, since the lowest states are too close to rank with confidence.", "The band gap is direct, at the zone-boundary point k = (0, 0.5, 0.5). Both edges of the gap belong to the majority spin. The valence bands are as high at the zone-boundary point k = (0, 0, 0.5), to within 0.01 eV. r²SCAN puts the filled 5f levels of uranium too high and the empty ones too low, so the real gap may be much wider than r²SCAN's, as it was by 1.5 to 2 eV in our tests of three dioxides. Here k is in the reciprocal axes of the conventional cell."]}, "run_times": {"relaxation_and_ground_state": ["The learned potential PET-OMat, first guess at the structure, which DFT may not use (12 atoms): 9 s on 4 vCPUs (AMD EPYC).", "r²SCAN+rVV10 single point, 18 runs (spin-polarised): from 4 s (12 atoms, 24 k-points, light settings) to 27 s (24 atoms, 12 k-points, light settings) on 16 vCPUs, summing to 4.1 min.", "r²SCAN+rVV10 single point, 3 runs (12 atoms, 18 k-points, light settings): from 15 s to 26 s (both of those: spin-polarised) on 4 vCPUs (Intel Xeon), summing to 58 s.", "r²SCAN+rVV10 relaxation, 5 runs (spin-polarised): from 42 s (12 atoms, 24 k-points, 2 steps) to 12 min (12 atoms, 3×3×3 k-mesh, 28 steps) on 16 vCPUs (Intel Xeon), summing to 20 min.", "r²SCAN+rVV10 single point with band energies, 3 runs (12 atoms, spin-polarised): from 12 s (120 k-points, bands at 14 k-points) to 33 s (120 k-points, bands at 106 k-points) on 16 vCPUs, summing to 70 s.", "r²SCAN+rVV10+SOC single point with band energies, 2 runs (12 atoms, 18 k-points): 11 s (bands at 15 k-points) and 11 s (with a search for the band edges over many further k-points) on 16 vCPUs (AMD EPYC).", "Together these used 7.0 vCPU-hours."]}}